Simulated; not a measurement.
{"formula": "Ag2MgSnTe4", "space_group": "I-42m", "property": "Seebeck coefficient against doping and temperature", "of": {"carriers": "holes"}, "method": {"name": "Boltzmann equation at a constant relaxation time, on r²SCAN's bands with spin–orbit coupling and without rVV10", "program": "The DFT code and BoltzTraP2 26.3.1", "known_error": "In our tests on 18 doped crystals with gaps under 1 eV in r²SCAN, it missed 76 measured coefficients by 24 μV/K in the median, and nine in ten by under 100."}, "notes": ["BoltzTraP2 interpolated the bands from 144 k-points that symmetry leaves distinct, and misses further points near the edges by about 1 meV.", "The undoped values hang on the gap, and the coefficient above all on the assumption that electrons and holes have the same relaxation time. At 300 K they hold only for a perfect crystal, since a real one's defects can outnumber so few carriers.", "Each mass is that of one parabolic band with as many holes and the same conductivity or Seebeck coefficient. Those are of the holes alone, and count the undoped crystal's own among them.", "The values without an axis are for grains of all orientations side by side.", "While one sign of carrier conducts, the coefficient depends on how the relaxation time changes with energy, and not on its length. The second set of values has scattering in proportion to the density of states, which in doped crystals missed measurements by more, nearly always falling short, and sometimes had the wrong sign.", "Doping only moves the Fermi level in the static crystal's bands, which is crude at 10²¹ per cm³. Phonon drag and polarons are left out, and whether the crystal can be so doped or so heated isn't calculated.", "The remaining notes are on the crystal's structure and ground state.", "The ground state's two gaps alone don't show whether spin–orbit coupling has inverted the bands.", "r²SCAN+rVV10 puts Cu's and Ag's filled d levels too high, so such a compound's gap is typically 0.6 to 1.1 eV too narrow, and can close.", "With spin–orbit coupling a gap in r²SCAN+rVV10 is usually too narrow, unless the bands are inverted, so it needn't be nearer the real one than the gap without."], "caution": "Some of these results are doubtful; see the notes after them.", "values": {"net_doping_per_cm3": [1e+18, 1e+19, 1e+20, 1e+21], "seebeck_coefficient_microvolt_per_K": {"300 K": [405, 236, 111, 40], "600 K": [8, 332, 190, 82], "900 K": [-49, 127, 246, 117]}, "seebeck_coefficient_with_scattering_by_density_of_states_microvolt_per_K": {"300 K": [252, 106, 56, 0], "600 K": [-227, 38, 99, 10], "900 K": [-146, -141, 86, 29]}, "seebeck_coefficient_by_axis_microvolt_per_K": {"a": {"300 K": [394, 228, 111, 42], "600 K": [-4, 330, 192, 88], "900 K": [-73, 109, 250, 125]}, "c": {"300 K": [436, 255, 111, 34], "600 K": [37, 338, 186, 67], "900 K": [18, 174, 236, 96]}}, "conductivity_over_relaxation_time_1e18_per_ohm_m_s": {"300 K": [0.057, 0.52, 4.5, 36], "600 K": [0.17, 0.47, 4.3, 34], "900 K": [0.84, 0.87, 4.0, 32]}, "conductivity_over_relaxation_time_by_axis_1e18_per_ohm_m_s": {"a": {"300 K": [0.063, 0.55, 4.5, 38], "600 K": [0.17, 0.49, 4.4, 37], "900 K": [0.93, 0.93, 4.2, 35]}, "c": {"300 K": [0.046, 0.45, 4.3, 32], "600 K": [0.15, 0.43, 4.0, 29], "900 K": [0.67, 0.73, 3.6, 27]}}, "undoped_seebeck_coefficient_microvolt_per_K": {"300 K": -298, "600 K": -144, "900 K": -69}, "undoped_seebeck_coefficient_with_scattering_by_density_of_states_microvolt_per_K": {"300 K": -417, "600 K": -215, "900 K": -145}, "undoped_seebeck_coefficient_by_axis_microvolt_per_K": {"a": {"300 K": -289, "600 K": -156, "900 K": -93}, "c": {"300 K": -319, "600 K": -115, "900 K": -1}}, "undoped_conductivity_over_relaxation_time_1e18_per_ohm_m_s": {"300 K": 0.0059, "600 K": 0.19, "900 K": 0.85}, "undoped_conductivity_over_relaxation_time_by_axis_1e18_per_ohm_m_s": {"a": {"300 K": 0.0062, "600 K": 0.2, "900 K": 0.94}, "c": {"300 K": 0.0052, "600 K": 0.16, "900 K": 0.67}}, "undoped_carriers_of_each_sign_per_cm3": {"300 K": 1.8e+16, "600 K": 1e+18, "900 K": 7.3e+18}, "fermi_level_below_the_valence_band_top_eV": {"300 K": [-0.05, 0.02, 0.12, 0.37], "600 K": [-0.15, -0.05, 0.09, 0.35], "900 K": [-0.18, -0.13, 0.04, 0.32]}, "conductivity_mass_in_electron_masses": {"300 K": [0.49, 0.54, 0.63, 0.79], "600 K": [0.61, 0.62, 0.66, 0.82], "900 K": [0.69, 0.69, 0.71, 0.87]}, "seebeck_mass_in_electron_masses": {"300 K": [0.51, 0.6, 0.88, 1.3], "600 K": [0.81, 0.83, 0.95, 1.4], "900 K": [1.0, 1.0, 1.1, 1.5]}, "highest_power_factor_over_relaxation_time_1e10_W_per_m_K2_s": {"300 K": 5.7, "600 K": 23, "900 K": 44}, "doping_at_that_power_factor_per_cm3": {"300 K": 1e+21, "600 K": 1e+21, "900 K": 1e+21}, "seebeck_coefficient_at_that_power_factor_microvolt_per_K": {"300 K": 40, "600 K": 82, "900 K": 117}, "with_a_coefficient_of_at_least_100_microvolt_per_K": {"highest_power_factor_over_relaxation_time_1e10_W_per_m_K2_s": {"300 K": 5.6, "600 K": 20}, "doping_at_that_power_factor_per_cm3": {"300 K": 1e+20, "600 K": 5e+20}, "seebeck_coefficient_at_that_power_factor_microvolt_per_K": {"300 K": 102, "600 K": 101}}, "gap_of_these_bands_eV": 0.24}, "structure": {"cell": {"a": 6.396, "c": 12.93}, "sites": [["Ag", "4d", 0, 0.5, 0.25], ["Mg", "2a", 0, 0, 0], ["Sn", "2b", 0, 0, 0.5], ["Te", "8i", 0.2478, 0.2478, 0.3726]], "relaxed_in": "r²SCAN+rVV10", "starting_structure": "a calculated one, made by putting other elements into a structure from the Materials Project or the Crystallography Open Database and relaxing it with the learned potential PET-OMat"}, "ground_state": {"method": "r²SCAN+rVV10", "program": "dft", "energy_above_hull_meV_per_atom": 42, "magnetic_order": "none"}, "notes_on_the_results": {"notes": ["The undoped crystal's own electrons and holes change the coefficient by 10 μV/K or more up to 10¹⁹ per cm³ at 600 K and up to 10¹⁹ at 900 K, and the second set's often at heavier doping and lower temperature too. Those values, of which some even have their sign reversed, hang on the gap, and on giving electrons and holes the same relaxation time. r²SCAN usually makes a gap too narrow. HSE06 gives these bands a gap of 0.64 eV.", "The bands have a gap of 0.24 eV, against a gap of 0.42 eV without spin–orbit coupling.", "Within 0.3 eV of their top, the valence bands have maxima at Γ (one valley) and at Γ (one valley, 0.09 eV lower).", "The highest power factor is sought among the dopings of 10¹⁷ to 10²¹ per cm³ that give the coefficient the carriers' own sign, and leave the Fermi level within 0.5 eV of the gap. At 300, 600 and 900 K it is still rising at one of those limits. At 300 and 600 K its coefficient is under 100 μV/K in size, so the carriers' own conduction of heat would leave a poor thermoelectric.", "The remaining notes are on the crystal's structure and ground state.", "Another structure of this formula, one from Alexandria in space group I-4, lies 8 meV per atom below the crystal."]}, "run_times": {"this_property": ["r²SCAN single point, 2 runs (8 atoms): 8 s (32 k-points) and 11 s (147 k-points) on 4 vCPUs (AMD EPYC).", "r²SCAN single point with band energies, 2 runs (8 atoms, 5×5×5 k-mesh): 11 s (bands at 3 k-points) and 21 s (bands at 61 k-points) on 4 vCPUs (AMD EPYC).", "r²SCAN+SOC single point with band energies, 4 runs (8 atoms, 75 k-points): from 16 s (bands at 18 k-points) to 40 s (bands at 83 k-points) on 16 vCPUs (AMD EPYC), summing to 99 s.", "BoltzTraP2, band interpolation and Boltzmann transport (8 atoms, 8 bands, 144 irreducible k-points): 8 s on 4 vCPUs (AMD EPYC).", "BoltzTraP2, band interpolation and search for valleys (8 atoms, 8 bands, 144 irreducible k-points): 7 s on 4 vCPUs (AMD EPYC).", "Together these used 31 vCPU-minutes."]}}